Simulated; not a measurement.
{"formula": "NiTi2(PO4)3", "space_group": "R-3c", "property": "band gap and magnetic moments under pressure", "method": {"name": "r²SCAN+U (U = 2.4 eV on Ni and 1.4 eV on Ti), from cells of slightly less and more volume with the shape and atoms relaxed, at 0 K", "program": "dft", "known_error": "In our tests of r²SCAN on nine mostly stiff crystals without moments, the gap's dE/d ln V was on average 1.0 eV from the measured one and its dE/dP 7 meV per GPa, though a soft crystal's error per GPa can be many times that, and those tests say nothing of a magnet's slopes."}, "notes": ["The remaining notes are on the crystal's structure and ground state.", "In our tests on oxides, the gap in r²SCAN with a U missed measured ones by 0.5 eV on average, and was about as often too wide as too narrow.", "r²SCAN+U can choose the wrong magnetic order, or give one to a crystal that really has none."], "caution": "Some of these results are doubtful; see the notes after them.", "structure": {"cell": {"a": 8.594, "c": 20.403}, "sites": [["Ni", "6b", 0, 0, 0], ["Ti", "12c", 0, 0, 0.1436], ["P", "18e", 0.2965, 0, 0.25], ["O", "36f", 0.0092, 0.1993, 0.311], ["O", "36f", 0.0158, 0.1819, 0.9254]], "relaxed_in": "r²SCAN+U (U = 2.4 eV on Ni and 1.4 eV on Ti)", "starting_structure": "a calculated one from the Materials Project"}, "values": {"gap_slope_with_pressure_meV_per_GPa": 0.6, "gap_slope_with_log_volume_eV": -0.09, "least_direct_gap_slope_with_log_volume_eV": -0.11, "log_moment_slope_with_log_volume": 0.14, "hydrostatic_bulk_modulus_GPa": 145}, "ground_state": {"method": "r²SCAN+U", "program": "dft", "energy_above_hull_meV_per_atom": 28, "band_gap_eV": 0.27, "magnetic_order": "ferromagnetic", "kind_of_order_is_decided_in_this_method": false}, "notes_on_the_results": {"notes": ["With 1% less and more volume (steps of 0.01 in ln V), and the shape and atoms relaxed, in the same magnetic order, the pressure changes by +1.48 and −1.41 GPa, which is a bulk modulus of 145 GPa. Each 1% of volume changes a by 0.27% and c by 0.47%.", "The r²SCAN+U gap changes by +1 meV when squeezed and by −1 meV when stretched, so dE/d ln V is −0.09 eV and dE/dP is 0.6 meV per GPa.", "The least direct gap changes by +1 meV when squeezed and by −1 meV when stretched, so its dE/d ln V is −0.11 eV and its dE/dP is 0.8 meV per GPa.", "The integral of the spin density's size, which is 0.18 μB per atom, changes by −0.13% when squeezed and by +0.14% when stretched, so d ln m/d ln V is 0.14. The net moment doesn't change.", "A slope of under 1 eV in the volume is within the method's error, so even its sign is unsure.", "The remaining notes are on the crystal's structure and ground state.", "The lowest calculated mixture of competing phases rests on the fitted energy of Ni, with which that metal's compounds are usually off by 0.1 eV for each of its atoms, and seldom by over 0.3. Alloys and other metal-rich compounds of Ni are left out in r²SCAN+U, and one of them might lower the mixture.", "The magnetic order is undecided, since the lowest states are too close to rank with confidence."]}, "run_times": {"this_property": ["r²SCAN+U relaxation in a fixed cell, 5 runs (36 atoms, 108 k-points, spin-polarised): from 32 s (2 steps) to 69 s (7 steps) on 16 vCPUs (AMD EPYC), summing to 4.0 min.", "r²SCAN+U single point with band energies, 3 runs (36 atoms, 108 k-points, bands at 65 k-points, spin-polarised): 38 to 58 s each on 16 vCPUs (AMD EPYC), summing to 2.4 min.", "Together these used 1.7 vCPU-hours."]}}